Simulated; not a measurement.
{"formula": "C18H16CdN14O2", "space_group": "P-1", "property": "effective masses", "method": {"name": "r²SCAN+rVV10 without spin–orbit coupling or phonons, as the bare bands' conductivity masses, averaged over each edge's carriers at 300 K", "program": "The DFT code and BoltzTraP2 26.3.1"}, "notes": ["A carrier's mass is the harmonic mean over directions.", "The distance to the next band is the least at one k-point, among the states within 0.1 eV of the edge.", "Coordinates of k are in the reciprocal axes of the conventional cell.", "The remaining notes are on the crystal's structure and ground state.", "The gap in r²SCAN+rVV10 is typically 20 to 30% too narrow, by our tests."], "caution": "Some of these results are doubtful; see the notes after them.", "values": {"electron_mass_mₑ": 3.6, "electron_masses_by_direction_mₑ": {"at 13° from [011]": 1.4, "at 8° from a": 10, "at 15° from [01−1]": 50}, "electron_density_of_states_mass_mₑ": 7.6, "effective_density_of_conduction_states_at_300_K_per_cm3": 5.2e+20, "conduction_bottom_at": "zone-boundary point k = (0, 0.5, 0)", "distance_to_the_next_conduction_band_eV": 0.12, "hole_mass_mₑ": 4.4, "hole_masses_by_direction_mₑ": {"at 8° from [111]": 2.6, "at 20° from [10−1]": 4.8, "at 20° from [01−1]": 11}, "hole_density_of_states_mass_mₑ": 4.5, "effective_density_of_valence_states_at_300_K_per_cm3": 2.4e+20, "valence_top_at": "zone-boundary point k = (0, 0.5, 0)", "distance_to_the_next_valence_band_eV": 0.2}, "structure": {"cell": {"a": 7.392, "b": 7.698, "c": 9.393, "alpha": 98.61, "beta": 96.7, "gamma": 110.81}, "sites": [["Cd", "1a", 0, 0, 0], ["C", "2i", 0.0847, 0.0938, 0.3522], ["C", "2i", 0.1171, 0.3548, 0.2907], ["C", "2i", 0.2584, 0.7248, 0.5078], ["C", "2i", 0.2788, 0.5603, 0.5379], ["C", "2i", 0.356, 0.8949, 0.6079], ["C", "2i", 0.3914, 0.5633, 0.6685], ["C", "2i", 0.4103, 0.9176, 0.1623], ["C", "2i", 0.4749, 0.9018, 0.7376], ["C", "2i", 0.4883, 0.7339, 0.7674], ["O", "2i", 0.1941, 0.2529, 0.9046], ["N", "2i", 0.0521, 0.1705, 0.2356], ["N", "2i", 0.166, 0.2191, 0.4756], ["N", "2i", 0.1809, 0.7011, 0.0012], ["N", "2i", 0.1863, 0.3864, 0.4349], ["N", "2i", 0.2453, 0.884, 0.0669], ["N", "2i", 0.3016, 0.6277, 0.0534], ["N", "2i", 0.4481, 0.7594, 0.1555], ["H", "2i", 0.0421, 0.943, 0.3447], ["H", "2i", 0.1174, 0.4623, 0.2291], ["H", "2i", 0.1668, 0.7202, 0.4072], ["H", "2i", 0.2324, 0.3843, 0.9598], ["H", "2i", 0.3137, 0.247, 0.8715], ["H", "2i", 0.3425, 0.0241, 0.5849], ["H", "2i", 0.4037, 0.4336, 0.6909], ["H", "2i", 0.4241, 0.2632, 0.1308]], "relaxed_in": "r²SCAN+rVV10", "starting_structure": "a measured one from the Crystallography Open Database"}, "ground_state": {"method": "r²SCAN+rVV10", "program": "dft", "energy_above_hull_meV_per_atom": 229, "magnetic_order": "none"}, "notes_on_the_results": {"on_the_method": {"known_error": "We have no test on bands as narrow as its electrons' and holes', whose masses depend strongly on the functional, and whose real carriers often hop as small polarons."}}, "run_times": {"this_property": ["r²SCAN+rVV10 single point with band energies, 5 runs (51 atoms, 18 k-points): from 15 s (bands at 61 k-points) to 75 s (bands at 320 k-points) on 16 vCPUs (AMD EPYC), summing to 3.3 min.", "BoltzTraP2, band interpolation and Boltzmann transport (51 atoms, 4 bands, 587 irreducible k-points): 6 s on 4 vCPUs (Intel Xeon).", "Together these used 53 vCPU-minutes."]}}